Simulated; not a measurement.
{"material": "amorphous SiO₂/largely crystalline HfO₂ with an oxide layer of 50% Sn and 50% Zr", "family": "dipole layers between amorphous silica and largely crystalline hafnia", "design": {"dopant": "Zr", "codopant": "Sn", "share": 50}, "added_cations_1e14_per_cm2": {"Sn": 3.63, "Zr": 3.63}, "method": "Learned potentials made this structure. NEP89 quenched the two films, and PET-MAD relaxed them, and then, with every mass set to 25 u, melted the middle of the stack at 5000 K, held it at 3200 K for 4.5 ps, cooled it to 1400 K in 9 ps and then to 100 K, and relaxed it. r²SCAN at 500 eV (PAW, Γ point, dipole correction) then relaxed it for up to 12 steps, towards 0.12 eV/Å. Atoms tagged 0 stayed where the potentials put them, and those tagged 2 moved as one body. The undoped stacks' and crystalline oxides' values were calculated beforehand in the DFT code, with the same PAW files. A threshold shift is the vacuum step of a blank, which is the same stack with a layer of HfO₂, less this stack's.", "check_against_measurements": "This method missed its check: for six elements, differences between mean shifts were 0.32 V off, where 0.25 was allowed and predicting no change gives 0.44. That supports a large change's direction, and not its size. The other quantities are unchecked. No measured shift was compared for Sn. No measured shift was compared for Zr.", "limits": "There is no silicon channel, gate metal or fixed charge, and the layer was put at the interface by hand. The potentials have no explicit long-range electrostatics. PET-MAD's energies favour large dipoles more than r²SCAN's do, so it probably exaggerates differences between layers. The slab's free faces can set its gap. The melt's height is fixed by an assumed volume for each oxide, which the added thickness mostly repeats.", "note": "This is one small glass. Its step scatters from glass to glass by 0.6 to 1.2 V, depending on the layer, so only the mean of many is a prediction. A state's shares are as the DFT code divides it among the atoms, and another division would give other shares.", "zero_of_the_shifts": "The blank only adds HfO₂ to HfO₂, which should shift nothing, yet its vacuum step lies 0.26 ± 0.05 V from that of the stack with no layer, for an unknown cause. So the zero of these shifts is unsure by about that much, and those from the blank were mostly more negative than the measured ones. This layer's mean shift is negative from the blank and positive from the stack with no layer, so the calculation doesn't show which way it moves a threshold.", "threshold_shift_of_all_cells_V": {"mean": -0.092, "standard_error": 0.066, "cells": 121, "mean_from_the_stack_with_no_layer": 0.193}, "r2SCAN": {"vacuum_step_hafnia_less_silica_eV": -1.243, "slab_gap_eV": 2.983, "highest_filled_state_shares": {"O": 0.94, "Si": 0.0, "Hf": 0.06, "Sn": 0.0, "Zr": 0.0}, "lowest_empty_state_shares": {"O": 0.53, "Si": 0.02, "Hf": 0.08, "Sn": 0.35, "Zr": 0.02}, "threshold_shift_V": -0.146, "largest_force_left_eV_per_angstrom": 1.395, "dopants": {"Sn": {"effective_coordination_number": 4.75, "oxygen_bond_angstrom": 2.002, "share_of_its_oxygens_on_Si": 0.25, "share_of_its_oxygens_on_Hf": 0.7}, "Zr": {"effective_coordination_number": 5.33, "oxygen_bond_angstrom": 2.061, "share_of_its_oxygens_on_Si": 0.32, "share_of_its_oxygens_on_Hf": 0.63}}, "Si_O_Si_bridges": 40, "oxygens_on_one_Si": 16, "O_O_bonds": 0}, "structure_from_the_learned_potentials": {"cell_angstrom": [10.5, 10.5, 29.0], "elements": "O O O Si O O Si Si O O O O O O Si O O Si Si O O O Si O O Si Si Si Si O O O Si Si O O O O O O O O O Si O Si O O O O O O Si Si Si O Si O Si O Si O O Si O Si Si O O O O O O O Hf O O O Hf O O O Hf O O O O Hf Hf Hf O Hf Hf Hf O Hf Hf O Hf O Hf Hf O O O Hf Hf O O O O O Hf O O O Hf O O O Hf Hf O Hf O Hf Hf O O O O O O O O O Hf O O O O O O O O Sn Sn O O O O Zr O O O O Sn Zr O Sn O O O Zr O O O Zr", "tags": "001010111011001110000110000011110101011110001100110011000111111100001100212122211211121222112121112111212212211112122212222121111112221122221212111111111111111111111111", "positions_angstrom": [[1.993, 1.491, 8.766], [4.124, 2.274, 7.369], [2.358, 9.682, 12.919], [9.264, 4.665, 5.845], [8.084, 0.762, 10.052], [5.684, 2.677, 5.338], [4.76, 10.254, 9.455], [3.951, 4.091, 10.997], [9.677, 1.986, 11.801], [8.797, 4.752, 7.399], [6.816, 8.905, 12.83], [0.909, 5.749, 9.62], [2.145, 7.383, 7.829], [10.11, 0.345, 8.521], [6.51, 5.531, 10.651], [8.804, 8.862, 9.919], [3.433, 3.585, 9.58], [0.971, 0.713, 7.758], [4.201, 2.12, 5.763], [4.209, 0.537, 5.401], [8.827, 8.846, 5.854], [4.827, 3.026, 11.765], [8.724, 10.217, 9.082], [0.707, 1.694, 6.476], [6.186, 9.282, 5.834], [2.077, 8.446, 6.596], [9.853, 7.606, 6.164], [4.667, 9.713, 6.222], [5.518, 1.621, 11.44], [4.495, 7.98, 11.97], [7.186, 4.794, 11.936], [6.851, 4.896, 9.168], [0.854, 7.152, 8.794], [8.389, 2.077, 10.896], [7.365, 2.613, 7.468], [4.858, 5.441, 10.778], [4.688, 10.034, 7.81], [3.357, 10.033, 10.283], [10.078, 9.115, 12.279], [0.758, 8.327, 9.916], [4.691, 0.493, 12.291], [10.065, 7.369, 7.79], [2.804, 2.816, 5.19], [7.881, 3.848, 8.386], [5.257, 1.273, 9.846], [7.797, 3.341, 16.331], [1.689, 9.894, 7.201], [1.978, 3.761, 7.467], [0.197, 4.416, 11.946], [6.785, 7.097, 10.87], [3.549, 8.567, 5.921], [7.71, 10.076, 7.858], [3.118, 0.112, 11.832], [0.437, 5.805, 11.226], [2.926, 2.761, 8.336], [8.186, 3.61, 5.172], [1.425, 3.113, 6.082], [5.876, 9.326, 10.186], [7.657, 8.544, 14.193], [8.749, 9.714, 14.638], [5.981, 8.365, 11.495], [6.922, 8.613, 15.686], [7.041, 1.977, 11.83], [9.942, 8.296, 10.919], [9.304, 6.249, 5.428], [7.235, 2.443, 5.846], [7.643, 9.903, 6.247], [7.726, 0.898, 5.555], [8.586, 3.212, 9.71], [9.581, 6.724, 11.181], [0.268, 4.088, 5.511], [0.856, 7.983, 5.613], [8.297, 4.855, 23.776], [5.104, 6.037, 13.847], [1.753, 3.102, 23.4], [8.146, 6.996, 14.091], [8.295, 1.355, 23.772], [0.282, 10.103, 22.015], [9.668, 8.352, 22.301], [1.813, 1.419, 19.922], [4.417, 1.372, 20.169], [0.28, 3.104, 22.013], [3.341, 6.5, 12.598], [2.582, 6.458, 14.475], [6.622, 6.221, 18.85], [3.004, 10.11, 21.817], [9.621, 8.566, 20.109], [1.754, 10.103, 23.402], [1.754, 6.601, 23.396], [7.004, 6.602, 23.404], [1.652, 4.704, 19.522], [10.442, 5.108, 18.322], [4.42, 8.355, 22.298], [0.424, 1.183, 18.466], [3.048, 8.355, 23.768], [3.115, 10.226, 19.67], [7.403, 7.199, 17.396], [6.176, 6.004, 16.304], [7.0, 3.102, 23.401], [10.204, 3.016, 18.578], [2.856, 3.161, 19.764], [8.378, 3.124, 19.61], [0.605, 1.354, 23.828], [1.479, 6.785, 12.02], [3.048, 4.852, 23.766], [9.668, 1.353, 22.301], [8.368, 9.964, 19.7], [5.857, 8.356, 23.828], [5.53, 3.102, 22.01], [1.188, 6.928, 18.642], [7.404, 1.13, 18.75], [9.441, 1.234, 20.187], [5.563, 1.726, 18.26], [3.006, 6.604, 21.812], [3.944, 3.075, 18.115], [5.532, 6.604, 22.014], [4.415, 1.352, 22.301], [0.607, 4.856, 23.826], [9.562, 10.166, 17.807], [8.256, 10.103, 21.817], [7.003, 10.103, 23.4], [9.666, 4.853, 22.301], [8.298, 8.353, 23.774], [2.538, 3.167, 15.988], [0.607, 8.35, 23.827], [2.937, 6.508, 19.599], [7.876, 10.431, 16.476], [1.611, 1.849, 17.141], [6.009, 0.612, 16.432], [7.31, 9.058, 18.187], [6.23, 3.192, 16.827], [8.254, 6.603, 21.818], [0.282, 6.602, 22.006], [5.856, 4.853, 23.825], [3.784, 8.355, 20.125], [8.438, 4.276, 17.538], [4.419, 4.853, 22.296], [5.854, 1.352, 23.827], [3.001, 3.098, 21.813], [3.046, 1.354, 23.776], [6.392, 3.416, 19.332], [8.252, 3.106, 21.816], [1.498, 9.753, 18.61], [5.534, 10.104, 22.008], [0.526, 1.109, 14.039], [4.17, 10.431, 15.977], [0.614, 5.537, 14.713], [1.043, 4.708, 16.678], [3.549, 1.582, 15.232], [1.521, 3.649, 14.331], [4.162, 4.87, 20.128], [4.194, 6.542, 15.738], [0.754, 8.812, 15.787], [3.969, 6.434, 17.915], [4.009, 8.561, 15.735], [9.408, 6.914, 17.456], [0.303, 8.429, 17.674], [0.539, 9.721, 13.943], [4.124, 0.156, 17.994], [6.985, 5.409, 13.816], [3.93, 4.589, 16.135], [7.904, 4.06, 14.873], [2.863, 4.612, 12.023], [5.417, 4.824, 18.052], [8.45, 1.851, 16.228], [2.292, 1.52, 11.728], [9.359, 4.809, 20.139], [0.881, 2.571, 12.648]]}, "structure_after_r2SCAN": {"cell_angstrom": [10.5, 10.5, 29.0], "elements": "O O O Si O O Si Si O O O O O O Si O O Si Si O O O Si O O Si Si Si Si O O O Si Si O O O O O O O O O Si O Si O O O O O O Si Si Si O Si O Si O Si O O Si O Si Si O O O O O O O Hf O O O Hf O O O Hf O O O O Hf Hf Hf O Hf Hf Hf O Hf Hf O Hf O Hf Hf O O O Hf Hf O O O O O Hf O O O Hf O O O Hf Hf O Hf O Hf Hf O O O O O O O O O Hf O O O O O O O O Sn Sn O O O O Zr O O O O Sn Zr O Sn O O O Zr O O O Zr", "tags": "001010111011001110000110000011110101011110001100110011000111111100001100212122211211121222112121112111212212211112122212222121111112221122221212111111111111111111111111", "positions_angstrom": [[1.993, 1.491, 8.766], [4.124, 2.274, 7.369], [2.562, 9.336, 12.682], [9.264, 4.665, 5.845], [8.104, 0.826, 10.073], [5.684, 2.677, 5.338], [4.844, 10.348, 9.383], [3.898, 4.246, 10.939], [9.602, 2.083, 11.845], [8.797, 4.752, 7.399], [7.13, 8.911, 12.489], [0.946, 5.794, 9.753], [2.145, 7.383, 7.829], [10.11, 0.345, 8.521], [6.51, 5.585, 10.484], [8.796, 8.905, 9.861], [3.409, 3.631, 9.564], [0.971, 0.713, 7.758], [4.201, 2.12, 5.763], [4.209, 0.537, 5.401], [8.827, 8.846, 5.854], [4.643, 3.124, 11.786], [8.705, 10.286, 9.068], [0.707, 1.694, 6.476], [6.186, 9.282, 5.834], [2.077, 8.446, 6.596], [9.853, 7.606, 6.164], [4.667, 9.713, 6.222], [5.424, 1.759, 11.408], [4.736, 8.16, 11.687], [7.222, 4.907, 11.758], [6.755, 4.83, 9.06], [0.854, 7.152, 8.794], [8.333, 2.165, 10.896], [7.365, 2.613, 7.468], [4.862, 5.55, 10.684], [4.688, 10.034, 7.81], [3.463, 9.974, 10.165], [10.143, 9.196, 12.14], [0.8, 8.313, 9.927], [4.704, 0.533, 12.221], [10.065, 7.369, 7.79], [2.804, 2.816, 5.19], [7.881, 3.848, 8.386], [5.194, 1.403, 9.814], [8.113, 3.362, 15.845], [1.689, 9.894, 7.201], [1.978, 3.761, 7.467], [0.138, 4.572, 12.285], [6.847, 7.145, 10.463], [3.549, 8.567, 5.921], [7.71, 10.076, 7.858], [3.204, -0.028, 11.705], [0.355, 5.874, 11.308], [2.926, 2.761, 8.336], [8.186, 3.61, 5.172], [1.425, 3.113, 6.082], [6.086, 9.528, 10.011], [7.906, 8.547, 13.876], [9.048, 9.636, 14.37], [6.233, 8.45, 11.191], [7.031, 8.679, 15.267], [6.947, 2.132, 11.769], [9.926, 8.344, 10.834], [9.304, 6.249, 5.428], [7.235, 2.443, 5.846], [7.643, 9.903, 6.247], [7.726, 0.898, 5.555], [8.615, 3.284, 9.722], [9.521, 6.779, 11.114], [0.268, 4.088, 5.511], [0.856, 7.983, 5.613], [8.654, 4.855, 23.226], [5.216, 6.209, 13.454], [2.11, 3.102, 22.85], [8.419, 7.007, 13.84], [8.652, 1.356, 23.221], [0.639, 10.104, 21.464], [10.025, 8.353, 21.751], [2.129, 1.401, 19.453], [4.754, 1.365, 19.601], [0.637, 3.105, 21.462], [3.513, 6.828, 12.375], [2.795, 6.492, 14.265], [6.919, 6.238, 18.356], [3.362, 10.11, 21.266], [10.026, 8.644, 19.428], [2.111, 10.103, 22.852], [2.111, 6.602, 22.845], [7.362, 6.603, 22.853], [2.027, 4.614, 18.764], [10.722, 5.104, 17.773], [4.777, 8.355, 21.748], [0.761, 1.213, 17.997], [3.405, 8.355, 23.218], [3.447, 10.201, 19.139], [7.693, 7.241, 16.944], [6.507, 6.014, 15.753], [7.358, 3.103, 22.85], [10.472, 3.018, 17.978], [3.187, 3.107, 19.207], [8.723, 3.155, 19.096], [0.962, 1.354, 23.278], [1.229, 6.807, 12.43], [3.405, 4.853, 23.216], [10.025, 1.353, 21.75], [8.669, 10.036, 19.198], [6.214, 8.357, 23.278], [5.887, 3.102, 21.46], [1.5, 6.88, 18.22], [7.766, 1.13, 18.177], [9.784, 1.263, 19.646], [5.898, 1.715, 17.767], [3.364, 6.605, 21.262], [4.321, 3.034, 17.553], [5.889, 6.605, 21.463], [4.772, 1.353, 21.75], [0.964, 4.856, 23.276], [9.885, 10.246, 17.322], [8.613, 10.104, 21.267], [7.36, 10.104, 22.85], [10.023, 4.854, 21.751], [8.655, 8.353, 23.224], [3.112, 3.032, 15.548], [0.964, 8.351, 23.276], [3.263, 6.49, 19.11], [8.214, 10.518, 16.061], [2.031, 2.029, 16.804], [6.361, 0.705, 15.898], [7.618, 9.09, 17.723], [6.54, 3.217, 16.312], [8.612, 6.604, 21.268], [0.639, 6.603, 21.456], [6.213, 4.853, 23.275], [4.106, 8.345, 19.575], [8.683, 4.312, 17.066], [4.776, 4.853, 21.746], [6.211, 1.353, 23.276], [3.358, 3.099, 21.263], [3.404, 1.355, 23.226], [6.717, 3.386, 18.833], [8.609, 3.107, 21.266], [1.848, 9.784, 18.05], [5.891, 10.104, 21.457], [0.784, 0.853, 14.042], [4.627, 10.368, 15.489], [1.167, 5.332, 13.986], [0.956, 4.982, 15.841], [3.95, 1.492, 14.721], [1.949, 3.491, 13.921], [4.492, 4.843, 19.55], [4.462, 6.636, 15.429], [0.896, 8.498, 15.522], [4.364, 6.528, 17.461], [4.101, 8.608, 15.071], [9.623, 6.906, 17.142], [0.486, 8.414, 17.494], [0.772, 9.421, 13.791], [4.513, 0.087, 17.462], [7.108, 5.505, 13.648], [4.235, 4.651, 15.693], [8.213, 4.092, 14.398], [2.789, 4.985, 11.799], [5.765, 4.8, 17.604], [8.796, 1.895, 15.72], [2.214, 1.275, 11.648], [9.711, 4.824, 19.581], [0.866, 2.237, 12.683]]}, "run_times": ["melt and quench of 2 cells with the learned potential PET-MAD, 64 runs (168 atoms): 2,034 to 7,077 s each on 4 vCPUs (AMD EPYC, Intel Xeon).", "r²SCAN relaxation, 127 runs (168 atoms): 129 to 1,223 s each on 16 vCPUs (AMD EPYC, Intel Xeon).", "HSE06 single point, 4 runs (168 atoms): 592 to 696 s each on 16 vCPUs (AMD EPYC, Intel Xeon)."]}